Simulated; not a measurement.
{"formula": "Cu3Nb(PO4)4", "space_group": "Pm", "property": "orbital make-up of the electronic states", "method": {"name": "r²SCAN, with Löwdin's projections of the states", "program": "our DFT code", "known_error": "In our tests on 61 crystals, our DFT code and VASP agreed within 0.05 eV on a centre and 1 point on a share nine times in ten, but another choice of orbitals often changes a share by 10 to 60% of itself, and typically moves a centre by 0.1 eV, or by 0.3 for an early metal's d and 0.7 for a metal's p."}, "notes": ["Our DFT code projects the states on free atoms' orbitals, made orthogonal by Löwdin's method, and our own script averages over energy, so counts and shares are approximate.", "A shell's centre is the mean energy of the middle 80% of its filled states, over all its element's atoms, and its marks are the means around their 10% and 90% points. Its count includes its share of the bonds, so a formally empty shell has one too.", "What a shell has below the lowest energy that is counted, as in the 2s bands of N, O and F, is left out, so its count can be short.", "Energies are from the Fermi level, and states are counted down to −12 eV. A shell may have gaps between its marks, so its centre is a mean and needn't be a level. Weight in a distant band can pull a mark far out, and the centre too.", "Densities of states are of both spins, and are converged to about 5%, except beside narrow peaks and in dips. Those at the Fermi level are averaged over about 0.1 eV, so beside a steep edge they take in its tail.", "The rest of the states lies in shells that aren't named, such as most elements' outer s, or in no orbital, as between the atoms. Most metals' empty p shells aren't projected on, so their neighbours' counts and shares take in part of that weight.", "The remaining notes are on the crystal's structure and ground state.", "Without a U, r²SCAN can turn an insulating oxide or halide with moments into a metal.", "r²SCAN can give a metal moments that are too large, or that the real one lacks, and can choose the wrong order."], "caution": "The crystal's structure or ground state is in some doubt; see the notes after the results.", "structure": {"cell": {"a": 5.089, "b": 6.046, "c": 9.878, "beta": 90.67}, "sites": [["Cu", "1a", 0, 0, 0], ["Cu", "1a", 0.2508, 0, 0.5017], ["Cu", "1b", 0.5049, 0.5, 0.8887], ["Nb", "1b", 0.8433, 0.5, 0.4101], ["P", "1a", 0.4479, 0, 0.8051], ["P", "1a", 0.8252, 0, 0.2937], ["P", "1b", 0.277, 0.5, 0.5952], ["P", "1b", 0.9589, 0.5, 0.0773], ["O", "1a", 0.1175, 0, 0.3247], ["O", "1a", 0.1502, 0, 0.8312], ["O", "1a", 0.4739, 0, 0.6493], ["O", "1a", 0.7639, 0, 0.1445], ["O", "1b", 0.2556, 0.5, 0.7445], ["O", "1b", 0.5606, 0.5, 0.5458], ["O", "1b", 0.6631, 0.5, 0.0623], ["O", "1b", 1.0028, 0.5, 0.2415], ["O", "2c", 0.1028, 0.2989, 0.0243], ["O", "2c", 0.115, 0.3109, 0.5226], ["O", "2c", 0.5926, 0.1991, 0.8673], ["O", "2c", 0.6933, 0.2065, 0.3639]], "relaxed_in": "r²SCAN", "starting_structure": "a calculated one from the Alexandria database"}, "values": {"filled_shells": {"Cu 3d": {"electrons_per_atom": 9.1, "centre_eV": -2.42, "lower_mark_eV": -5.2, "upper_mark_eV": -1.0}, "Nb 4d": {"electrons_per_atom": 2.5, "centre_eV": -6.23, "lower_mark_eV": -9.5, "upper_mark_eV": -3.1}, "P 3p": {"electrons_per_atom": 1.0, "centre_eV": -6.31, "lower_mark_eV": -8.3, "upper_mark_eV": -3.0}, "O 2p": {"electrons_per_atom": 5.0, "centre_eV": -4.28, "lower_mark_eV": -7.9, "upper_mark_eV": -1.4}}, "states_at_the_fermi_level_per_eV_per_atom": 0.087, "mean_states_per_eV_per_atom_in_ranges_from_the_fermi_level": {"−1.5 to 0 eV": 0.44, "−0.3 to 0 eV": 0.1, "0 to 0.3 eV": 0.1, "0 to 1.5 eV": 0.11}, "shares_at_the_fermi_level_percent": {"O 2p": 58, "Cu 3d": 35, "P 3p": 1, "Nb 4d": 1, "the rest": 5}, "states_at_the_fermi_level_per_eV_per_atom_of_its_element": {"Cu 3d": 0.24, "Nb 4d": 0.015, "P 3p": 0.007, "O 2p": 0.076}}, "ground_state": {"method": "r²SCAN", "program": "our DFT code", "energy_above_hull_meV_per_atom": 87, "magnetic_order": "ferrimagnetic", "kind_of_order_is_decided_in_this_method": false}, "notes_on_the_results": {"notes": ["Within 1.5 eV of the Fermi level the density of states, per eV and atom and averaged over about 0.1 eV, is highest (0.99) at the lower end of that range. Within 1.5 eV of the Fermi level it is lowest (0.017) at +0.50 eV.", "The remaining notes are on the crystal's structure and ground state.", "The magnetic order is undecided, since the lowest states are too close to rank with confidence."]}, "run_times": {"this_property": ["Our DFT code, r²SCAN single point with density of states (24 atoms, 168 k-points, 1,001-point k-mesh for the density of states, spin-polarised): 4.5 min on 16 vCPUs (AMD EPYC)."]}}